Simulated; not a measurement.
{"molecule": "YEtCl2", "what": "How dichloro(ethyl)yttrium ionises, takes up an electron and breaks into ions, in the gas", "formula": "C2H5Cl2Y", "ligands": {"Et": "ethyl"}, "about": "Each species is calculated as one molecule in vacuum, in its lowest form found. Molecules are chosen to fill series, and some have never been made.", "note": "YEtCl2 has 1 further Y–C contact at a bonding distance (2.68 Å) and 1 further Y–H contact at a bonding distance (2.26 Å).", "series": ["The ions of MEtCl2, in the gas", "The ions of YCl2X, in the gas", "The ions of YEt₃₋ₙClₙ, in the gas", "Ions by the loss of Et from MEtCl2, in the gas", "Ions by the loss of X from YCl2X, in the gas", "Ions by the loss of Cl from MEtCl2, in the gas", "Ions by the loss of Cl from YCl2X, in the gas"], "method": {"program": "PySCF 2.15.1, with density fitting. Our own code converges most of its orbitals, by direct minimisation, moves the atoms, and does some of its sums in a faster order.", "structures": "Relaxed in ωB97X-D3(BJ) and def2-TZVP (def2-SVP on C and H past 12 atoms), with core potentials beyond Kr, and with diffuse s and p functions for an anion. Differences of its forces gave the harmonic vibrations. Hirshfeld's charges and spins rest on spherical, spin-restricted Hartree–Fock atoms in their ground configurations, with fractional fillings.", "search": "A neutral's shapes, conformers and spins were searched with the learned potential OrbMol-v2, and then with DFT. Each ion was relaxed in its likely spins, first in def2-SVP, from the neutral's structure, from forms that the potential proposed and, with up to 8 atoms, from stretched and bent ones. It's the lowest form that any start reached, even if its bonds changed. Other isomers weren't searched for, and may lie lower.", "energies": "Differences of single points on those structures, with all electrons and scalar relativity (X2C), in x2c-TZVPPall with diffuse s, p and d functions (on H, x2c-TZVPall with a diffuse s). Each electronic state is the lowest found in ωB97X-D3(BJ), and the other methods start from it. Open shells are unrestricted, and so is a singlet where that was found to lower it. The main method is ωB97M-V, whose VV10 term is added after convergence, and B2GP-PLYP is a double hybrid. Each species has the spin that is lowest in ωB97M-V, unless all three other functionals put another lower. PBE0, and r²SCAN more so, tend to spread a hole or an extra electron too widely, which makes such ions too stable. An anion counts only if it holds its electron, in ωB97M-V and at its own structure, since the energy of one that doesn't depends on the basis.", "CCSD(T)": "On BHandHLYP's determinant of the same state, in x2c-QZVPPall with diffuse s to f functions (on H, x2c-TZVPPall with diffuse s and p). The empty orbitals are cut to the natural ones with fillings over about 10⁻⁴, and MP2 adds the rest. The valence is correlated, with the outer core of groups 1 to 12 and the filled d shell of groups 13 and 14. It isn't extrapolated to a complete basis.", "shared_terms": "Every method's value includes the same spin–orbit shift, from two-component X2C with Boettger's screening, in a split-valence basis, with 30% exact and 70% non-collinear Slater exchange, whose spin part is scaled where a transition metal's spin would otherwise change. In tests that scaling itself lowered a state by up to 0.14 eV (2% of an ionisation energy), and which states had it isn't recorded. The shift can also miss much of a degenerate level's lowering, which matters most in small radicals of heavy metals. Adiabatic values and thresholds are for 0 K, with the same unscaled zero-point energies. Vertical ones have none. An affinity is positive where the anion lies below the neutral.", "neutrals_whose_search_was_refined_in_PBE0-D3(BJ)_in_dft": ["YEtCl2", "YCl2", "C2H5"]}, "checks_against_measurements": ["On 24 measured vertical ionisation energies of transition metals' compounds (d⁰ and d¹⁰ halides and oxides, metallocenes and two carbonyls), ωB97M-V is off by a mean of 0.22 eV (2.3%), which passes the limit of 5% that was set beforehand, as do its trends. It had no case like this one, so this counts as unchecked.", "On 23 measured adiabatic ionisation energies of transition metals' compounds (small oxides, carbonyls, Cp compounds and three monofluorides), ωB97M-V is off by a mean of 0.22 eV (2.9%), which passes the limit of 5% that was set beforehand, as do its trends. It had no case like this one, so this counts as unchecked.", "On 36 measured adiabatic electron affinities of transition metals' compounds (mostly oxides and carbonyls, with only two halides), ωB97M-V is off by a mean of 0.20 eV (9.8%), which passes the limit of 12% that was set beforehand, as do its trends. It had no case like this one, so this counts as unchecked.", "On 14 measured vertical detachment energies (two thirds of them of metal halides' closed-shell anions), ωB97M-V is off by a mean of 0.13 eV (2.7%), but that is too few to judge. It gave no value for 1 more. Its mean signed error is -2.0%, and its largest is 0.22 eV. Its differences between related molecules are 17% off, and 5 of the 5 that are clearly not zero have the right sign. The other methods' mean errors are PBE0-D3(BJ) 11.1% on 14, r²SCAN-D4 15.0% on 14, B2GP-PLYP-D3(BJ) 5.4% on 14, CCSD(T) 1.2% on 14.", "On 16 measured thresholds of dissociative ionisation (of halomethanes, three hydrides and three carbonyls), ωB97M-V is off by a mean of 0.25 eV (2.1%), which passes the limit of 3% that was set beforehand, as do its trends. It had no case like this one, so this counts as unchecked.", "Vertical affinities and the other thresholds have no check of their own."], "check_of_the_search": "120 of these molecules, of up to 25 atoms, were drawn at random and calculated again from other starts, with twice the search. Of 63 main-group ones, 59 kept their ionisation energies and adiabatic affinity within 0.05 eV (about 0.5% of an ionisation energy), and in 1 a value changed by over 0.2 eV or only one search found the ion. Of 57 with a transition metal, 54 kept their ionisation energies and adiabatic affinity within 0.05 eV (about 0.5% of an ionisation energy), and in none a value changed by over 0.2 eV or only one search found the ion.", "check_in_a_second_code": "Psi4 1.11 repeated ωB97M-V's single points for 56 small molecules drawn at random, from its own first guess and with no search for the electronic state. Of 99 adiabatic ionisation energies and affinities, 88 agree within 0.02 eV (about 0.2% of an ionisation energy, or 1% of an affinity), and 9 differ by over 0.1 eV. In 8 of those Psi4's total energies are the higher, as they would be if it stopped in a higher state. The median difference is 0.3 meV. ", "ionisation": {"vertical_ionisation_energy": {"eV": {"ωB97M-V": 9.02, "PBE0-D3(BJ)": 8.86, "r²SCAN-D4": 8.71, "B2GP-PLYP-D3(BJ)": 8.92, "CCSD(T)": 8.99}, "agreement": "They agree on its sign, and span 0.31 eV (3% of ωB97M-V's).", "of_which_eV": {"spin–orbit": 0.0}}, "adiabatic_ionisation_energy": {"eV": {"ωB97M-V": 8.08, "PBE0-D3(BJ)": 7.95, "r²SCAN-D4": 7.82, "B2GP-PLYP-D3(BJ)": 8.01, "CCSD(T)": 8.1}, "agreement": "They agree on its sign, and span 0.28 eV (3% of ωB97M-V's).", "of_which_eV": {"zero-point": -0.01, "spin–orbit": 0.0}}, "the_ion's_relaxation_from_the_neutral's_structure_in_ωB97M-V_eV": -0.92, "the_orbital_that_is_emptied_in_ωB97M-V": {"percent_on": {"C 2p": 70, "Y 4d": 10, "H 1s": 8, "beyond the free atoms' filled and partly filled shells": 5}, "rms_radius_Å": 1.5, "without_that_electron_it_is_a": "doublet"}}, "attachment": {"vertical_electron_affinity": {"eV": {"ωB97M-V": 0.6, "PBE0-D3(BJ)": 0.76, "r²SCAN-D4": 0.8, "B2GP-PLYP-D3(BJ)": 0.69, "CCSD(T)": 0.7}, "agreement": "They agree on its sign, and span 0.20 eV (33% of ωB97M-V's).", "of_which_eV": {"spin–orbit": 0.0}}, "adiabatic_electron_affinity": {"the_ion_is": "rearranged", "eV": {"ωB97M-V": 0.94, "PBE0-D3(BJ)": 1.06, "r²SCAN-D4": 1.08, "B2GP-PLYP-D3(BJ)": 1.05, "CCSD(T)": 1.1}, "agreement": "They agree on its sign, and span 0.16 eV (17% of ωB97M-V's).", "of_which_eV": {"zero-point": 0.01, "spin–orbit": 0.0}}, "anion's_vertical_detachment_energy": {"the_ion_is": "rearranged", "eV": {"ωB97M-V": 1.27, "PBE0-D3(BJ)": 1.39, "r²SCAN-D4": 1.39, "B2GP-PLYP-D3(BJ)": 1.36, "CCSD(T)": 1.42}, "agreement": "They agree on its sign, and span 0.15 eV (12% of ωB97M-V's).", "of_which_eV": {"spin–orbit": 0.0}}, "the_ion's_relaxation_from_the_neutral's_structure_in_ωB97M-V_eV": -0.33, "the_extra_electron's_orbital_in_the_relaxed_anion_in_ωB97M-V": {"percent_on": {"Y 5s": 43, "Y 4d": 29, "beyond the free atoms' filled and partly filled shells": 23}, "rms_radius_Å": 2.3, "without_that_electron_it_is_a": "singlet"}, "notes": ["YEtCl2⁻ has 1 stretched or broken Y–H bond (3.32 Å).", "A spectrum is unlikely to show the adiabatic value, since that form is so unlike the neutral, and a barrier may lie between them.", "In the search's def2-SVP, the lowest form with the neutral's bonds is a doublet 0.1 eV higher, which may not be a minimum."]}, "breaking": {"a_threshold_is": "The least energy that an electron has to bring, for two parts at rest in their lowest forms. An ion can appear later than that, since no barrier or rate of breaking is calculated, and attachment happens only at the molecule's resonances, which aren't calculated either. A negative threshold means that the step gives out energy. To break a bond into neutrals or an ion pair, an electron usually has to excite the molecule first, which can take several eV more than the energy given. Only the breaks that are listed were calculated, and another, such as one within a ligand or the loss of H2 or HX, may need less.", "breaks": [{"parts": [{"species": "YCl2", "name": "yttrium dichloride", "spins": {"YCl2": "doublet", "YCl2⁺": "singlet", "YCl2⁻": "singlet"}, "in_ωB97M-V_eV": {"adiabatic ionisation energy": 6.56, "adiabatic electron affinity": 1.59}}, {"species": "C2H5", "name": "ethyl radical", "spins": {"C2H5": "doublet", "C2H5⁺": "singlet", "C2H5⁻": "singlet"}, "in_ωB97M-V_eV": {"adiabatic ionisation energy": 7.99, "adiabatic electron affinity": -0.24}}], "thresholds": [{"bond dissociation energy at 0 K": "YEtCl2 → YCl2 + C2H5", "eV": {"ωB97M-V": 2.85, "PBE0-D3(BJ)": 2.71, "r²SCAN-D4": 2.63, "B2GP-PLYP-D3(BJ)": 2.71, "CCSD(T)": 2.82}, "agreement": "They agree on its sign, and span 0.22 eV (8% of ωB97M-V's).", "of_which_eV": {"zero-point": -0.09, "spin–orbit": 0.0}}, {"dissociative ionisation": "e⁻ + YEtCl2 → YCl2⁺ + C2H5 + 2 e⁻", "eV": {"ωB97M-V": 9.41, "PBE0-D3(BJ)": 9.28, "r²SCAN-D4": 9.15, "B2GP-PLYP-D3(BJ)": 9.34, "CCSD(T)": 9.46}, "agreement": "They agree on its sign, and span 0.31 eV (3% of ωB97M-V's).", "of_which_eV": {"zero-point": -0.08, "spin–orbit": 0.0}, "dissociation_energy_of_YEtCl2⁺_into_these_in_ωB97M-V_eV": 1.33}, {"dissociative ionisation": "e⁻ + YEtCl2 → YCl2 + C2H5⁺ + 2 e⁻", "eV": {"ωB97M-V": 10.85, "PBE0-D3(BJ)": 10.87, "r²SCAN-D4": 10.92, "B2GP-PLYP-D3(BJ)": 10.8, "CCSD(T)": 10.91}, "agreement": "They agree on its sign, and span 0.12 eV (1% of ωB97M-V's).", "of_which_eV": {"zero-point": -0.05, "spin–orbit": 0.0}, "dissociation_energy_of_YEtCl2⁺_into_these_in_ωB97M-V_eV": 2.77}, {"dissociative attachment": "e⁻ + YEtCl2 → YCl2⁻ + C2H5", "eV": {"ωB97M-V": 1.26, "PBE0-D3(BJ)": 1.35, "r²SCAN-D4": 1.44, "B2GP-PLYP-D3(BJ)": 1.19, "CCSD(T)": 1.18}, "agreement": "They agree on its sign, and span 0.26 eV (21% of ωB97M-V's).", "of_which_eV": {"zero-point": -0.1, "spin–orbit": 0.0}, "dissociation_energy_of_YEtCl2⁻_into_these_in_ωB97M-V_eV": 2.21}, {"dissociative attachment": "e⁻ + YEtCl2 → YCl2 + C2H5⁻", "eV": {"ωB97M-V": 3.1, "PBE0-D3(BJ)": 3.1, "r²SCAN-D4": 3.07, "B2GP-PLYP-D3(BJ)": 3.05, "CCSD(T)": 3.04}, "agreement": "They agree on its sign, and span 0.06 eV (2% of ωB97M-V's).", "of_which_eV": {"zero-point": -0.13, "spin–orbit": 0.0}, "dissociation_energy_of_YEtCl2⁻_into_these_in_ωB97M-V_eV": 4.04}, {"ion pair": "e⁻ + YEtCl2 → YCl2⁻ + C2H5⁺ + e⁻", "eV": {"ωB97M-V": 9.26, "PBE0-D3(BJ)": 9.51, "r²SCAN-D4": 9.73, "B2GP-PLYP-D3(BJ)": 9.28, "CCSD(T)": 9.27}, "agreement": "They agree on its sign, and span 0.47 eV (5% of ωB97M-V's).", "of_which_eV": {"zero-point": -0.07, "spin–orbit": 0.0}}]}, {"parts": [{"species": "YEtCl", "name": "chloro(ethyl)yttrium", "spins": {"YEtCl": "doublet", "YEtCl⁺": "singlet", "YEtCl⁻": "singlet"}, "in_ωB97M-V_eV": {"adiabatic ionisation energy, to YEtCl⁺ (rearranged)": 5.67, "adiabatic electron affinity": 1.19}, "notes": ["YEtCl⁺ has 1 new Y–C contact at a bonding distance (2.61 Å) and 1 new Y–H contact at a bonding distance (2.22 Å).", "In the search's def2-SVP, the lowest form with the neutral's bonds is a singlet 0.3 eV higher, which may not be a minimum."]}, {"species": "Cl", "name": "chlorine atom", "spins": {"Cl": "doublet", "Cl⁺": "triplet", "Cl⁻": "singlet"}, "in_ωB97M-V_eV": {"adiabatic ionisation energy": 12.99, "adiabatic electron affinity": 3.59}}], "thresholds": [{"bond dissociation energy at 0 K": "YEtCl2 → YEtCl + Cl", "eV": {"ωB97M-V": 5.6, "PBE0-D3(BJ)": 5.44, "r²SCAN-D4": 5.53, "B2GP-PLYP-D3(BJ)": 5.48, "CCSD(T)": 5.54}, "agreement": "They agree on its sign, and span 0.16 eV (3% of ωB97M-V's).", "of_which_eV": {"zero-point": -0.02, "spin–orbit": -0.04}}, {"dissociative ionisation": "e⁻ + YEtCl2 → YEtCl⁺ (rearranged) + Cl + 2 e⁻", "eV": {"ωB97M-V": 11.26, "PBE0-D3(BJ)": 11.16, "r²SCAN-D4": 11.19, "B2GP-PLYP-D3(BJ)": 11.27, "CCSD(T)": 11.3}, "agreement": "They agree on its sign, and span 0.14 eV (1% of ωB97M-V's).", "of_which_eV": {"zero-point": -0.02, "spin–orbit": -0.04}, "dissociation_energy_of_YEtCl2⁺_into_these_in_ωB97M-V_eV": 3.18}, {"dissociative ionisation": "e⁻ + YEtCl2 → YEtCl + Cl⁺ + 2 e⁻", "eV": {"ωB97M-V": 18.58, "PBE0-D3(BJ)": 18.42, "r²SCAN-D4": 18.56, "B2GP-PLYP-D3(BJ)": 18.37, "CCSD(T)": 18.44}, "agreement": "They agree on its sign, and span 0.21 eV (1% of ωB97M-V's).", "of_which_eV": {"zero-point": -0.02, "spin–orbit": -0.01}, "dissociation_energy_of_YEtCl2⁺_into_these_in_ωB97M-V_eV": 10.5}, {"dissociative attachment": "e⁻ + YEtCl2 → YEtCl⁻ + Cl", "eV": {"ωB97M-V": 4.4, "PBE0-D3(BJ)": 4.38, "r²SCAN-D4": 4.58, "B2GP-PLYP-D3(BJ)": 4.31, "CCSD(T)": 4.16}, "agreement": "They agree on its sign, and span 0.42 eV (10% of ωB97M-V's).", "of_which_eV": {"zero-point": -0.05, "spin–orbit": -0.04}, "dissociation_energy_of_YEtCl2⁻_into_these_in_ωB97M-V_eV": 5.35}, {"dissociative attachment": "e⁻ + YEtCl2 → YEtCl + Cl⁻", "eV": {"ωB97M-V": 2.01, "PBE0-D3(BJ)": 1.92, "r²SCAN-D4": 1.96, "B2GP-PLYP-D3(BJ)": 1.97, "CCSD(T)": 2.02}, "agreement": "They agree on its sign, and span 0.10 eV (5% of ωB97M-V's).", "of_which_eV": {"zero-point": -0.02, "spin–orbit": 0.0}, "dissociation_energy_of_YEtCl2⁻_into_these_in_ωB97M-V_eV": 2.95}, {"ion pair": "e⁻ + YEtCl2 → YEtCl⁺ (rearranged) + Cl⁻ + e⁻", "eV": {"ωB97M-V": 7.68, "PBE0-D3(BJ)": 7.64, "r²SCAN-D4": 7.62, "B2GP-PLYP-D3(BJ)": 7.76, "CCSD(T)": 7.78}, "agreement": "They agree on its sign, and span 0.16 eV (2% of ωB97M-V's).", "of_which_eV": {"zero-point": -0.02, "spin–orbit": 0.0}}]}], "notes": ["In ωB97M-V the lowest dissociative ionisation here is e⁻ + YEtCl2 → YCl2⁺ + C2H5 + 2 e⁻, at 9.41 eV. It's the lowest in the other methods too.", "In ωB97M-V the lowest dissociative attachment here is e⁻ + YEtCl2 → YCl2⁻ + C2H5, at 1.26 eV. It's the lowest in the other methods too."]}, "structures": [{"species": "YEtCl2", "spin": "singlet", "in_ωB97X-D3(BJ)": {"parts": [{"part": "Y", "count": 1, "Hirshfeld_charge_e": 0.8}, {"part": "Et", "count": 1, "distances_Å": {"Y–C": 2.286}, "Hirshfeld_charge_e": -0.15}, {"part": "Cl", "count": 2, "distances_Å": {"Y–Cl": 2.461}, "Hirshfeld_charge_e": -0.32}], "angles_degrees": {"C–Y–Cl": [116], "Cl–Y–Cl": [128]}, "zero_point_energy_eV": 1.763, "atoms_Å": "Y 0.000 0.000 0.000; C -0.175 -1.759 2.008; C -1.324 -1.563 1.014; H 0.225 -2.773 2.030; H 0.762 -1.147 1.798; H -0.421 -1.456 3.026; H -2.232 -1.230 1.517; H -1.535 -2.481 0.462; Cl -0.313 2.315 0.773; Cl 1.332 -0.803 -1.907"}}, {"species": "YEtCl2⁺", "spin": "doublet", "⟨S²⟩_in_ωB97M-V": 0.75, "starts_relaxed": {"by the learned potential": 22, "by DFT": 3}, "in_ωB97X-D3(BJ)": {"parts": [{"part": "Y", "count": 1, "Hirshfeld_charge_e": 0.99, "Hirshfeld_spin": 0.14}, {"part": "Et", "count": 1, "distances_Å": {"Y–C": 2.614}, "Hirshfeld_charge_e": 0.41, "Hirshfeld_spin": 0.85}, {"part": "Cl", "count": 2, "distances_Å": {"Y–Cl": 2.373}, "Hirshfeld_charge_e": -0.2, "Hirshfeld_spin": 0.01}], "angles_degrees": {"C–Y–Cl": [112, 114], "Cl–Y–Cl": [120]}, "zero_point_energy_eV": 1.749, "atoms_Å": "Y 0.000 0.000 0.000; C 0.199 -1.846 1.907; C -1.120 -2.020 1.223; H 0.297 -2.613 2.690; H 1.068 -2.026 1.253; H 0.296 -0.894 2.453; H -2.024 -1.652 1.703; H -1.236 -2.800 0.474; Cl 0.182 1.957 1.329; Cl 1.802 -0.673 -1.389"}}, {"species": "YEtCl2⁻", "spin": "doublet", "⟨S²⟩_in_ωB97M-V": 0.75, "starts_relaxed": {"by the learned potential": 22, "by DFT": 3}, "in_ωB97X-D3(BJ)": {"parts": [{"part": "Y", "count": 1, "Hirshfeld_charge_e": 0.19, "Hirshfeld_spin": 0.93}, {"part": "Et", "count": 1, "distances_Å": {"Y–C": 2.357}, "Hirshfeld_charge_e": -0.4, "Hirshfeld_spin": 0.04}, {"part": "Cl", "count": 2, "distances_Å": {"Y–Cl": 2.519}, "Hirshfeld_charge_e": -0.39, "Hirshfeld_spin": 0.02}], "angles_degrees": {"C–Y–Cl": [106], "Cl–Y–Cl": [115]}, "zero_point_energy_eV": 1.749, "atoms_Å": "Y 0.000 0.000 0.000; C 1.799 1.332 -2.308; C 2.057 0.533 -1.020; H 2.712 1.614 -2.854; H 1.175 0.764 -3.010; H 1.258 2.262 -2.096; H 2.623 -0.382 -1.253; H 2.694 1.116 -0.338; Cl -1.092 2.204 0.544; Cl -1.243 -1.448 -1.646"}}], "run_times": ["ωB97X-D3(BJ) relaxations of a neutral species, with its vibrations, and its single points in four functionals and with spin–orbit coupling, and its ions at that structure, its Hartree–Fock orbitals and its dipole in small fields, in PySCF (10 atoms): 606 s on 8 vCPUs (Intel Xeon).", "CCSD(T) in a quadruple-zeta basis, in PySCF, 6 runs (10 atoms): 289 to 1,842 s each on 16 vCPUs (AMD EPYC, Intel Xeon).", "search over the ions' shapes, conformers and spins, with the learned potential OrbMol-v2, 4 runs (3 to 10 atoms): 22 to 52 s each on 4 vCPUs (AMD EPYC).", "ωB97X-D3(BJ) relaxations of a cation, with its vibrations, and its single points in four functionals and with spin–orbit coupling, in PySCF (10 atoms): 651 s on 8 vCPUs (AMD EPYC).", "ωB97X-D3(BJ) relaxations of an anion, with its vibrations, and its single points in four functionals and with spin–orbit coupling, in PySCF (10 atoms): 916 s on 8 vCPUs (AMD EPYC).", "ωB97X-D3(BJ) relaxations of a neutral species, with its vibrations, and its single points in four functionals and with spin–orbit coupling, and its ions at that structure, its Hartree–Fock orbitals and its dipole in small fields, in PySCF, 4 runs (1 to 9 atoms): 20 to 1,063 s each on 4 vCPUs (AMD EPYC).", "CCSD(T) in a quadruple-zeta basis, in PySCF, 9 runs (3 to 9 atoms): 49 to 697 s each on 8 vCPUs (AMD EPYC, Intel Xeon).", "ωB97X-D3(BJ) relaxations of a cation, with its vibrations, and its single points in four functionals and with spin–orbit coupling, in PySCF, 4 runs (1 to 9 atoms): 14 to 690 s each on 4 vCPUs (AMD EPYC).", "ωB97X-D3(BJ) relaxations of an anion, with its vibrations, and its single points in four functionals and with spin–orbit coupling, in PySCF, 4 runs (1 to 9 atoms): 13 to 945 s each on 4 vCPUs (AMD EPYC, Intel Xeon).", "CCSD(T) in a quadruple-zeta basis, in PySCF, 6 runs (1 to 7 atoms): 6 to 39 s each on 4 vCPUs (AMD EPYC).", "search over shapes, conformers and spins, with the learned potential OrbMol-v2 (9 atoms): 19 s on 4 vCPUs (AMD EPYC)."]}